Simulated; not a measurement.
{"formula": "Hf2IrB2", "space_group": "P4/mbm", "property": "optical response and colour of a metal", "method": {"name": "r²SCAN", "program": "dft", "known_error": "In our tests on 21 metals, its reflectance near 633 nm missed the measured one by 4 percentage points in the median, but by 19 to 28 in copper, TiN and AuAl₂, and in an earlier test by 38 in VN."}, "notes": ["The spectrum is that of independent particles, without local fields or spin–orbit coupling. The free electrons' damping isn't calculated, but taken as 0.1 eV. The transitions between bands are smeared by 0.1 eV, and their lifetimes, which would smooth peaks and dips, are left out.", "A reflectance is a flat surface's at normal incidence, and the colour is that of its mirror reflection in daylight. They and ε are means over polarisations. The film is free-standing and has that mean ε, and the sunlight is AM1.5G. The sphere is far smaller than the wavelength, and a value for a range is a mean over photon energy. The dip is the lowest clear local minimum from 390 to 750 nm, and its place is only rough.", "The lowest plasmon is taken as the first energy at which ε₁ rises through zero with an ε₂ under 2, or under 5 if that zero is sharp. The strongest peak of energy loss can lie far higher. Over 8 eV ε₁ often grazes zero, so the plasmon can be many eV wide, and another zero could have counted. Its energy hasn't been tested against measurement."], "structure": {"cell": {"a": 5.974, "c": 3.597}, "sites": [["Hf", "4g", 0.1777, 0.6777, 0], ["Ir", "2b", 0, 0, 0.5], ["B", "4h", 0.3885, 0.8885, 0.5]], "relaxed_in": "r²SCAN", "starting_structure": "a calculated one from the Alexandria database"}, "values": {"unscreened_plasma_energy_of_free_electrons_eV": 4.3, "least_unscreened_plasma_energy_over_polarisations_eV": 3.26, "polarisation_of_plasmon_and_onset": "along c", "lowest_plasmon_eV": 19.42, "interband_onset_eV": null, "reflectance_percent": {"450 nm": 44, "550 nm": 50, "633 nm": 55, "650 nm": 56}, "permittivity_at_633_nm": {"ε1": 2.3, "ε2": 18}, "dip_in_reflectance": {"wavelength_nm": 400, "reflectance_percent": 41}, "interband_ε2": {"0.5 eV": 23, "0.75 eV": 17, "1 eV": 20, "1.25 eV": 22, "1.5 eV": 17, "2 eV": 16, "3 eV": 14, "5 eV": 11}, "colour_CIELAB": {"L*": 76, "a*": 1, "b*": 8, "C*": 8}, "sunlight_absorbed_by_an_opaque_piece_percent": 48, "daylight_through_a_10_nm_film_percent": 29, "width_of_hyperbolic_range_eV": 0.0, "absorption_of_a_small_sphere_in_water_um2_per_um3": {"400 to 700 nm": 14, "700 to 1350 nm": 3.9}, "mean_interband_ε2_from_800_to_2500_nm": 19}, "ground_state": {"method": "r²SCAN", "program": "dft", "energy_above_hull_meV_per_atom": 74, "magnetic_order": "none"}, "notes_on_the_results": {"notes": ["The free electrons' plasma energy is 4.30 eV (3.3 across c and 5.9 along c). The plasmon is given for light polarised along c, where the crystal conducts best. That polarisation's ε₁ first rises through zero at 2.88 eV, but with an ε₂ of 6.2 that is too damped to count as a plasmon. The lowest zero that is sharp, or has little loss, is the plasmon at 19.42 eV.", "Up to 8 eV, the mean ε₂ of the transitions between bands has local peaks of 23 at 1.2 eV, 24 at 1.8 eV and 20 at 3.4 eV. For light polarised along c, the ε₂ of the transitions between bands is already over 1 at 0.3 eV, the lowest energy that is looked at, so no onset is given. A clear window, in which it stays under 1 just above the plasmon, is looked for only where the plasmon lies under 5 eV.", "At 633 nm, by axis, ε is 10 + 19i across c and −14 + 16i along c. Depending on the polarisation, it reflects 48% across c and 70% along c, a contrast of 23 points by the unrounded values.", "Between 0.5 and 5 eV, a small sphere of it in water absorbs with its most prominent peak at 2.84 eV, where its cross-section for each volume is 19 μm² per μm³ and ε is −0.37 + 6.4i for the polarisation that absorbs most. By 5 eV that cross-section has risen further, to 40. The sphere's plasmon needs ε₁ near −3.5 and a small ε₂.", "From 0.67 eV to 2.88 eV, ε₁ is negative for one polarisation and positive for another, and that is the widest of several such stretches. But to count as hyperbolic it has to be larger in size than ε₂ in both, and no such range is 0.05 eV wide. Within that stretch it comes nearest at 2.24 eV, where ε is 13 + 17i across c and −6.6 + 8.8i along c."]}, "run_times": {"this_property": ["r²SCAN single point with independent-particle optics (10 atoms, 448 k-points, 112-point k-mesh for the optics, 149 bands, k·p interpolation between the k-points): 66 s on 4 vCPUs (AMD EPYC)."]}}